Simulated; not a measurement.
{"material": "amorphous SiO₂/largely crystalline HfO₂ with an oxide layer of 75% Sr and 25% Ca", "family": "dipole layers between amorphous silica and largely crystalline hafnia", "design": {"dopant": "Sr", "codopant": "Ca", "share": 25}, "added_cations_1e14_per_cm2": {"Ca": 1.81, "Sr": 5.44}, "method": "Learned potentials made this structure. NEP89 quenched the two films, and PET-MAD relaxed them, and then, with every mass set to 25 u, melted the middle of the stack at 5000 K, held it at 3200 K for 4.5 ps, cooled it to 1400 K in 9 ps and then to 100 K, and relaxed it. r²SCAN at 500 eV (PAW, Γ point, dipole correction) then relaxed it for up to 12 steps, towards 0.12 eV/Å. Atoms tagged 0 stayed where the potentials put them, and those tagged 2 moved as one body. The undoped stacks' and crystalline oxides' values were calculated beforehand in the DFT code, with the same PAW files. A threshold shift is the vacuum step of a blank, which is the same stack with a layer of HfO₂, less this stack's.", "check_against_measurements": "This method missed its check: for six elements, differences between mean shifts were 0.32 V off, where 0.25 was allowed and predicting no change gives 0.44. That supports a large change's direction, and not its size. The other quantities are unchecked. No measured shift was compared for Ca. Measured with Sr alone, in other stacks: the most negative of five caps of unknown dose (Kirsch et al., Applied Physics Letters, 2008), whose shifts were 0.25 to 0.6 V in size (Sivasubramani et al., VLSI Symposium 2007).", "limits": "There is no silicon channel, gate metal or fixed charge, and the layer was put at the interface by hand. The potentials have no explicit long-range electrostatics. PET-MAD's energies favour large dipoles more than r²SCAN's do, so it probably exaggerates differences between layers. The slab's free faces can set its gap. The melt's height is fixed by an assumed volume for each oxide, which the added thickness mostly repeats.", "note": "This is one small glass. Its step scatters from glass to glass by 0.6 to 1.2 V, depending on the layer, so only the mean of many is a prediction. A state's shares are as the DFT code divides it among the atoms, and another division would give other shares.", "zero_of_the_shifts": "The blank only adds HfO₂ to HfO₂, which should shift nothing, yet its vacuum step lies 0.26 ± 0.05 V from that of the stack with no layer, for an unknown cause. So the zero of these shifts is unsure by about that much, and those from the blank were mostly more negative than the measured ones.", "threshold_shift_of_all_cells_V": {"mean": -1.085, "standard_error": 0.088, "cells": 127, "mean_from_the_stack_with_no_layer": -0.816}, "r2SCAN": {"vacuum_step_hafnia_less_silica_eV": 0.12, "slab_gap_eV": 3.398, "highest_filled_state_shares": {"O": 0.93, "Si": 0.0, "Hf": 0.01, "Sr": 0.04, "Ca": 0.02}, "lowest_empty_state_shares": {"O": 0.63, "Si": 0.17, "Hf": 0.02, "Sr": 0.15, "Ca": 0.03}, "threshold_shift_V": -1.911, "largest_force_left_eV_per_angstrom": 0.309, "dopants": {"Ca": {"effective_coordination_number": 4.02, "oxygen_bond_angstrom": 2.287, "share_of_its_oxygens_on_Si": 0.33, "share_of_its_oxygens_on_Hf": 0.56}, "Sr": {"effective_coordination_number": 4.77, "oxygen_bond_angstrom": 2.469, "share_of_its_oxygens_on_Si": 0.32, "share_of_its_oxygens_on_Hf": 0.63}}, "Si_O_Si_bridges": 45, "oxygens_on_one_Si": 6, "O_O_bonds": 0}, "structure_from_the_learned_potentials": {"cell_angstrom": [10.5, 10.5, 29.0], "elements": "O O Si O Si O Si O O O O Si O Si O O Si O O O O O O Si O O O O Si O O O Si Si Si O O Si O O Si O Si O O Si Si O O Si O Si Si O Si Si O O O O O O O O O O O Si O O Si Si Hf O O Hf O Hf Hf O O O O O O Hf O Hf O O O O O Hf Hf O Hf Hf O O Hf Hf O O Hf Hf Hf O O Hf O Hf O O O O O O Hf Hf O O O Hf O Hf O O O O O O O O O O O O Hf O O O Hf Hf Sr Sr O Sr O Sr O Ca O O O Sr Ca Sr O O", "tags": "1110001100010010101011111100111101111010010011000101000010111001101101012222221122122222112122221221112112112121112222121212112111211111211211211111111111111111", "positions_angstrom": [[7.102, 3.679, 10.852], [5.416, 5.414, 9.548], [0.481, 6.063, 10.72], [10.055, 2.446, 9.003], [4.059, 4.326, 6.053], [10.076, 6.903, 7.845], [3.11, 6.438, 11.213], [8.007, 8.466, 12.521], [9.13, 8.247, 5.966], [6.52, 6.773, 7.808], [8.006, 0.011, 5.898], [4.458, 9.123, 10.826], [5.602, 4.932, 5.987], [1.937, 6.441, 5.745], [1.079, 7.254, 9.782], [5.473, 0.71, 6.636], [4.732, 5.396, 13.587], [7.048, 4.171, 8.04], [7.622, 2.424, 13.186], [9.766, 10.467, 7.751], [9.146, 0.478, 10.308], [5.512, 8.36, 9.824], [3.835, 0.038, 10.152], [2.683, 0.976, 9.449], [4.883, 3.147, 9.335], [10.19, 8.854, 11.198], [3.003, 5.303, 5.207], [2.064, 6.485, 7.37], [0.093, 10.372, 10.949], [6.219, 4.724, 13.327], [2.152, 2.53, 9.789], [2.994, 5.388, 9.96], [3.913, 1.186, 6.48], [8.857, 7.9, 11.294], [6.29, 4.03, 9.488], [5.171, 9.488, 12.217], [1.638, 6.043, 11.904], [9.46, 9.825, 6.261], [4.329, 6.026, 12.148], [7.665, 1.368, 8.093], [1.809, 9.397, 6.002], [4.72, 6.564, 14.658], [6.841, 5.403, 6.984], [6.835, 9.361, 8.012], [8.068, 7.85, 9.856], [0.637, 3.123, 10.025], [6.793, 7.977, 8.867], [0.389, 10.054, 5.477], [3.007, 0.001, 5.77], [4.001, 2.529, 13.354], [3.948, 2.685, 5.761], [4.052, 4.582, 9.063], [1.074, 7.456, 8.206], [0.328, 6.162, 5.44], [9.141, 1.09, 8.767], [9.542, 6.713, 6.318], [2.674, 1.924, 12.621], [3.537, 4.511, 7.534], [5.192, 2.583, 12.223], [4.466, 1.812, 14.684], [0.402, 4.709, 9.847], [3.166, 1.264, 7.925], [1.465, 8.93, 7.565], [0.354, 2.889, 11.606], [3.243, 8.026, 10.951], [2.218, 7.992, 5.24], [0.418, 0.486, 12.433], [6.626, 3.403, 12.441], [8.254, 5.712, 6.205], [1.281, 0.169, 9.892], [6.946, 0.243, 7.142], [1.048, 1.988, 12.786], [9.808, 8.747, 23.356], [2.805, 2.25, 21.787], [8.054, 4.654, 23.782], [8.057, 0.84, 22.267], [9.803, 2.252, 21.784], [4.556, 0.84, 22.27], [4.374, 4.969, 18.379], [0.502, 1.658, 17.714], [2.805, 7.498, 21.77], [1.056, 9.892, 23.788], [8.068, 6.382, 20.11], [8.06, 9.896, 23.788], [9.807, 4.97, 21.968], [6.307, 8.749, 23.36], [6.305, 10.225, 21.978], [1.058, 6.086, 22.25], [1.059, 8.881, 19.648], [7.815, 4.195, 16.618], [4.553, 9.895, 23.793], [3.071, 1.042, 18.122], [9.812, 7.498, 21.768], [2.807, 3.503, 23.368], [6.306, 3.506, 23.364], [8.054, 2.21, 23.739], [2.901, 2.261, 19.71], [9.805, 3.504, 23.366], [9.808, 10.224, 21.972], [9.813, 9.387, 17.846], [4.575, 10.133, 18.573], [8.14, 5.09, 18.321], [4.558, 2.208, 23.744], [4.754, 3.409, 19.599], [6.275, 7.568, 19.592], [1.056, 0.839, 22.266], [9.69, 2.084, 19.335], [1.086, 6.336, 20.049], [1.056, 7.45, 23.726], [9.76, 7.868, 19.553], [1.057, 4.648, 23.784], [0.969, 5.258, 18.109], [2.395, 3.9, 18.738], [5.99, 8.863, 17.839], [6.306, 4.971, 21.962], [8.059, 7.456, 23.721], [6.302, 2.251, 21.783], [2.808, 4.968, 21.97], [2.764, 7.667, 19.656], [8.057, 6.089, 22.248], [4.524, 3.931, 16.759], [4.558, 4.652, 23.784], [6.226, 5.998, 18.23], [2.806, 8.747, 23.358], [1.052, 1.278, 20.12], [7.83, 10.064, 17.672], [1.052, 2.205, 23.741], [4.452, 6.282, 20.116], [2.989, 8.997, 18.026], [4.583, 8.774, 20.033], [6.308, 7.501, 21.769], [1.49, 10.007, 16.043], [2.815, 6.372, 17.961], [6.018, 1.024, 17.956], [8.06, 0.994, 20.186], [10.008, 3.976, 18.718], [4.56, 7.455, 23.721], [7.695, 3.551, 19.499], [6.393, 2.127, 19.686], [2.806, 10.223, 21.974], [7.941, 8.805, 19.434], [4.573, 0.963, 20.195], [4.557, 6.087, 22.249], [1.208, 10.28, 17.948], [10.128, 9.009, 14.996], [6.317, 8.392, 14.275], [3.635, 4.145, 13.77], [2.542, 2.514, 16.234], [0.998, 4.504, 16.297], [9.632, 2.794, 16.023], [7.802, 9.662, 15.735], [1.204, 5.172, 14.171], [8.521, 1.46, 17.729], [0.725, 2.625, 14.194], [9.747, 6.51, 18.021], [2.89, 7.861, 15.877], [6.162, 2.694, 16.089], [7.08, 0.415, 11.9], [9.564, 6.416, 11.424], [1.006, 7.169, 14.804]]}, "structure_after_r2SCAN": {"cell_angstrom": [10.5, 10.5, 29.0], "elements": "O O Si O Si O Si O O O O Si O Si O O Si O O O O O O Si O O O O Si O O O Si Si Si O O Si O O Si O Si O O Si Si O O Si O Si Si O Si Si O O O O O O O O O O O Si O O Si Si Hf O O Hf O Hf Hf O O O O O O Hf O Hf O O O O O Hf Hf O Hf Hf O O Hf Hf O O Hf Hf Hf O O Hf O Hf O O O O O O Hf Hf O O O Hf O Hf O O O O O O O O O O O O Hf O O O Hf Hf Sr Sr O Sr O Sr O Ca O O O Sr Ca Sr O O", "tags": "1110001100010010101011111100111101111010010011000101000010111001101101012222221122122222112122221221112112112121112222121212112111211111211211211111111111111111", "positions_angstrom": [[7.072, 3.655, 10.875], [5.44, 5.397, 9.556], [0.512, 6.023, 10.656], [10.055, 2.446, 9.003], [4.059, 4.326, 6.053], [10.076, 6.903, 7.845], [3.122, 6.423, 11.18], [8.021, 8.134, 12.611], [9.13, 8.247, 5.966], [6.52, 6.773, 7.808], [8.006, 0.011, 5.898], [4.482, 9.106, 10.801], [5.602, 4.932, 5.987], [1.937, 6.441, 5.745], [1.1, 7.257, 9.773], [5.473, 0.71, 6.636], [4.48, 5.125, 13.526], [7.048, 4.171, 8.04], [7.619, 2.44, 13.262], [9.766, 10.467, 7.751], [9.111, 0.432, 10.261], [5.473, 8.317, 9.772], [3.822, -0.01, 10.129], [2.667, 0.922, 9.443], [4.887, 3.136, 9.312], [10.103, 8.773, 11.139], [3.003, 5.303, 5.207], [2.064, 6.485, 7.37], [0.012, 10.286, 10.868], [6.012, 4.544, 13.315], [2.161, 2.484, 9.768], [3.013, 5.39, 9.916], [3.913, 1.186, 6.48], [8.835, 7.758, 11.295], [6.298, 4.001, 9.493], [5.205, 9.384, 12.206], [1.654, 6.003, 11.843], [9.46, 9.825, 6.261], [4.316, 5.969, 12.133], [7.665, 1.368, 8.093], [1.809, 9.397, 6.002], [4.279, 6.221, 14.652], [6.841, 5.403, 6.984], [6.835, 9.361, 8.012], [8.024, 7.754, 9.876], [0.663, 3.103, 9.988], [6.793, 7.977, 8.867], [0.389, 10.054, 5.477], [3.007, 0.001, 5.77], [3.925, 2.256, 13.203], [3.948, 2.685, 5.761], [4.081, 4.578, 9.052], [1.074, 7.456, 8.206], [0.328, 6.162, 5.44], [9.141, 1.09, 8.767], [9.542, 6.713, 6.318], [2.62, 1.608, 12.464], [3.537, 4.511, 7.534], [5.209, 2.338, 12.179], [4.34, 1.606, 14.58], [0.47, 4.686, 9.763], [3.166, 1.264, 7.925], [1.465, 8.93, 7.565], [0.39, 2.888, 11.57], [3.258, 8.011, 10.973], [2.218, 7.992, 5.24], [0.272, 0.411, 12.341], [6.558, 3.27, 12.421], [8.254, 5.712, 6.205], [1.259, 0.111, 9.868], [6.946, 0.243, 7.142], [1.01, 1.83, 12.666], [9.209, 8.672, 22.966], [2.205, 2.174, 21.397], [7.454, 4.578, 23.393], [7.458, 0.764, 21.878], [9.203, 2.176, 21.394], [3.956, 0.764, 21.881], [3.807, 4.879, 18.064], [-0.094, 1.547, 17.288], [2.205, 7.422, 21.381], [0.457, 9.816, 23.398], [7.518, 6.318, 19.69], [7.46, 9.82, 23.399], [9.207, 4.895, 21.578], [5.708, 8.673, 22.97], [5.706, 10.149, 21.589], [0.458, 6.01, 21.861], [0.458, 8.792, 19.258], [7.49, 4.37, 16.058], [3.954, 9.82, 23.404], [2.463, 0.914, 17.745], [9.212, 7.422, 21.378], [2.207, 3.428, 22.979], [5.706, 3.431, 22.974], [7.455, 2.134, 23.35], [2.282, 2.152, 19.339], [9.205, 3.429, 22.976], [9.208, 10.149, 21.582], [9.164, 9.331, 17.527], [3.983, 10.017, 18.19], [7.583, 5.084, 17.846], [3.958, 2.132, 23.354], [4.101, 3.32, 19.29], [5.692, 7.488, 19.207], [0.457, 0.763, 21.876], [9.105, 1.998, 18.821], [0.487, 6.253, 19.657], [0.457, 7.374, 23.337], [9.149, 7.807, 19.182], [0.457, 4.572, 23.394], [0.405, 5.152, 17.743], [1.821, 3.784, 18.331], [5.388, 8.761, 17.386], [5.707, 4.896, 21.573], [7.46, 7.38, 23.332], [5.702, 2.175, 21.394], [2.209, 4.893, 21.58], [2.165, 7.564, 19.276], [7.458, 6.013, 21.859], [4.113, 3.848, 16.469], [3.958, 4.577, 23.395], [5.655, 5.944, 17.846], [2.206, 8.671, 22.969], [0.426, 1.214, 19.714], [7.203, 10.0, 17.234], [0.452, 2.129, 23.351], [3.872, 6.203, 19.737], [2.401, 8.885, 17.667], [4.013, 8.685, 19.648], [5.709, 7.426, 21.38], [0.795, 9.687, 15.714], [2.244, 6.262, 17.594], [5.469, 0.881, 17.639], [7.491, 0.992, 19.736], [9.379, 3.937, 18.418], [3.96, 7.379, 23.332], [6.876, 3.434, 18.678], [5.733, 2.036, 19.34], [2.207, 10.147, 21.585], [7.308, 8.76, 19.049], [3.946, 0.861, 19.803], [3.957, 6.012, 21.86], [0.619, 10.164, 17.56], [9.52, 8.267, 15.156], [6.015, 7.772, 14.0], [3.425, 3.862, 13.483], [2.185, 2.482, 15.96], [0.448, 4.355, 15.971], [9.175, 2.712, 15.465], [7.242, 9.53, 15.247], [0.902, 4.951, 13.878], [7.909, 1.384, 17.106], [0.665, 2.458, 14.061], [9.222, 6.519, 17.552], [2.468, 7.814, 15.504], [5.902, 2.672, 16.044], [7.156, 0.116, 12.936], [9.582, 6.29, 11.347], [0.674, 6.894, 14.534]]}, "run_times": ["melt and quench of 2 cells with the learned potential PET-MAD, 64 runs (160 atoms): 2,532 to 5,174 s each on 4 vCPUs (AMD EPYC, Intel Xeon).", "r²SCAN relaxation, 127 runs (160 atoms): 103 to 1,049 s each on 16 vCPUs (AMD EPYC, Intel Xeon).", "HSE06 single point, 4 runs (160 atoms): 415 to 643 s each on 16 vCPUs (AMD EPYC)."]}